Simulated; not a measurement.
{"formula": "CaPd6Ga12", "space_group": "R-3m", "property": "plasma frequency and Fermi velocity", "method": {"name": "r²SCAN", "program": "The DFT code and BoltzTraP2 26.3.1", "known_error": "In our tests on 28 metals, its plasma frequencies missed the measured ones by 13% in the median and were mostly too high, most of all in the magnets Fe and FeSn, at 1.7 and 2.6 times the measured."}, "notes": ["BoltzTraP2 interpolated the bands from 3744 irreducible k-points. The sums over the Fermi surface are at 300 K, without spin–orbit coupling. The plasma frequency is Drude's, unscreened. All electrons are taken to have one mean free path λ, which isn't calculated. Correlations that make electrons heavier are left out."], "values": {"plasma_frequency_eV": 2.74, "rms_fermi_velocity_1e5_m_per_s": 4.81, "resistivity_times_mean_free_path_1e-16_ohm_m2": 34.0, "lowest_plasma_frequency_eV": 2.68, "highest_plasma_frequency_eV": 2.85, "resistivity_times_mean_free_path_along_best_axis_1e-16_ohm_m2": 29.7, "resistivity_times_mean_free_path_along_worst_axis_1e-16_ohm_m2": 36.7}, "structure": {"cell": {"a": 11.259, "c": 8.846}, "sites": [["Ca", "3a", 0, 0, 0], ["Pd", "18h", 0.1419, 0.8581, 0.5693], ["Ga", "18g", 0.3893, 0, 0.5], ["Ga", "18h", 0.0838, 0.9162, 0.3109]], "relaxed_in": "r²SCAN", "starting_structure": "a calculated one from the Alexandria database"}, "ground_state": {"method": "r²SCAN", "program": "dft", "energy_above_hull_meV_per_atom": 51, "magnetic_order": "none"}, "notes_on_the_results": {"notes": ["The plasma frequency is 2.68 eV in the ab plane and 2.85 along c, with a root mean square of 2.74. On their own k-mesh, these sums have 0.21 states per eV and atom at the Fermi level.", "The resistivity times λ is 36.7 × 10⁻¹⁶ Ω m² in the ab plane and 29.7 along c, with a harmonic mean of 34.0."]}, "run_times": {"this_property": ["r²SCAN single point with band energies, 15 runs (19 atoms, 175 k-points): from 12 s (bands at 85 k-points) to 5.2 min (bands at 936 k-points) on 16 vCPUs, summing to 29 min.", "BoltzTraP2, band interpolation and Boltzmann transport, 5 runs (19 atoms): from 2 s (5 bands, 34 irreducible k-points) to 17 s (6 bands, 1,335 irreducible k-points) on 4 vCPUs (AMD EPYC), summing to 31 s.", "BoltzTraP2, band interpolation and Boltzmann transport (19 atoms, 6 bands, 3,744 irreducible k-points): 47 s on 32 vCPUs (AMD EPYC).", "Together these used 8.1 vCPU-hours."]}}